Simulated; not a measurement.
{"formula": "SrRuO3", "space_group": "Pnma", "property": "dilute substitutional solute", "of": {"solute": "Ag"}, "method": {"name": "r²SCAN supercell, relaxed in a fixed cell and corrected for its strain", "program": "dft", "known_error": "In pure non-magnetic metals, plain r²SCAN missed 22 measured heats of solution by 0.13 eV on average and up to 0.5, 32 changes of volume by 0.6 Å³ and up to 3.8, with transition metals' the worst, and 18 bindings with a vacancy by 0.07 eV and up to 0.2, and all three heats at saturation were 0.3 to 0.7 eV too high; no compound was checked; no magnet was checked in this functional."}, "notes": ["One atom of Ag took the place of one of Sr or Ru or O in a ferromagnetic supercell of 80 atoms that repeats every 11.1 Å, and the atoms were relaxed in the fixed cell. Each of four unlike sites was calculated.", "No site between the atoms was calculated. Each relaxation kept its starting symmetry, so a lower form with less would have been missed. Zero-point motion and the entropy of vibrations are left out.", "An element's sites are numbered in the order in which the structure lists them.", "The remaining notes are on the crystal's structure and ground state.", "Without a U, r²SCAN can turn an insulating oxide or halide with moments into a metal.", "r²SCAN can give a metal moments that are too large, or that the real one lacks, and can choose the wrong order."], "caution": "The crystal's structure or ground state is in some doubt; see the notes after the results.", "values": {"replaces": "Sr", "heat_of_solution_from_its_element_eV": 0.81, "chemical_potential_of_the_replaced_atom_for_that_heat_from_its_element_eV": -5.52, "heat_of_solution_at_saturation_eV": 0.81, "change_of_volume_Å3_per_solute_atom": -4.0}, "structure": {"cell": {"a": 5.544, "b": 7.846, "c": 5.579}, "sites": [["Sr", "4c", 0.0231, 0.25, 0.4966], ["Ru", "4a", 0, 0, 0], ["O", "4c", 0.4957, 0.25, 0.5564], ["O", "8d", 0.2208, 0.5294, 0.721]], "relaxed_in": "r²SCAN", "starting_structure": "a calculated one from the Materials Project"}, "ground_state": {"method": "r²SCAN", "program": "dft", "energy_above_hull_meV_per_atom": 0, "magnetic_order": "ferromagnetic"}, "notes_on_the_results": {"notes": ["Its heat of solution on Sr is 0.81 eV, counted from fcc Ag (space group Fm-3m). That is for the growth of the host that favours the solute most, with a chemical potential, counted from the element at 0 K, of −5.52 eV for Sr, in equilibrium with solid RuO₂ from the Materials Project and solid Sr₅Ru₄O₁₅ (structure by analogy). It would be 1.07 eV on Ru, 5.21 eV on O1 and 5.29 eV on O2, in the growth that favours each. So those differences aren't site preferences. In a growth in which the host is poorest in Sr, the Ag prefers the site of Sr to that of Ru by 0.26 eV. In a growth in which the host is poorest in Ru, the Ag prefers the site of Sr to that of Ru by 0.26 eV. In a growth in which the host is poorest in O, the Ag prefers the site of Sr to that of Ru by 0.31 eV. None of the compounds of Ag that were calculated would form first in that growth, so the heat at saturation is the same. The higher that is, the less dissolves.", "Relaxing moves the nearest atoms: 9 O by between 0.06 Å inwards and 0.10 Å outwards. By the cell's stress and the host's bulk modulus, each atom of Ag would shrink the crystal by 4.0 Å³, or 33% of a mean atom's volume. The Ag has next to no moment. It changes the crystal's net moment by +1.00 μB.", "The remaining notes are on the crystal's structure and ground state.", "The ground state leaves out spin–orbit coupling, which is strong on Ru, and can change or remove the moments, and with them the order and any gap."]}, "run_times": {"this_property": ["Choice of a supercell: 3 s on 16 vCPUs (AMD EPYC).", "r²SCAN single point (20 atoms, 576 k-points, spin-polarised): 87 s on 4 vCPUs (Intel Xeon 6975P-C).", "r²SCAN single point, 14 runs (spin-polarised): from 32 s (20 atoms, 576 k-points) to 12 min (80 atoms, 144 k-points) on 16 vCPUs (AMD EPYC), summing to 46 min.", "r²SCAN relaxation in a fixed cell, 8 runs (80 atoms, 16 k-points, spin-polarised): from 80 s (4 steps) to 3.1 min (9 steps) on 16 vCPUs (AMD EPYC), summing to 16 min.", "Together these used 17 vCPU-hours.", "Its runs, timed or not, include those on the perfect crystal, but not any shared ones behind its elements' energies and its competing phases."]}}